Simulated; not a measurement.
{"formula": "Li4V2OF7", "space_group": "Cm", "property": "Bader charges", "method": {"name": "r²SCAN+U (U = 1 eV on V), with Bader's analysis of the density", "program": "our DFT code", "known_error": "In our tests on over 100 crystals, our DFT code's and VASP's mean charges of an element differed by 0.01 e in the median, and by about 0.3 e at most, in perchlorates, where our DFT code's match a calculation with all the electrons."}, "notes": ["A Bader charge is not an oxidation state: in a salt it's usually smaller, and in an alloy it also counts how the atoms share the space.", "Our own script averages the atoms' charges, and gives any maximum of the density on a bond between two like atoms of a non-metal or metalloid to those atoms.", "The remaining notes are on the crystal's structure and ground state.", "In our tests on five chlorides and bromides, the gap in r²SCAN with a U was up to 1.5 eV too narrow. We have tested no fluoride, whose gap may be several eV too narrow.", "r²SCAN+U can choose the wrong magnetic order, or give one to a crystal that really has none."], "values": {"mean_charges_e": {"Li": 0.92, "V": 1.78, "O": -1.3, "F": -0.85}, "mean_basin_volumes_Å3": {"Li": 3.1, "V": 8.9, "O": 15.2, "F": 14.5}}, "structure": {"cell": {"a": 10.122, "b": 6.043, "c": 5.844, "beta": 124.73}, "sites": [["Li", "2a", 0, 0, 0], ["Li", "2a", 0.0082, 0, 0.5105], ["Li", "2a", 0.3716, 0, 0.1041], ["Li", "2a", 0.612, 0, 0.871], ["V", "4b", 0.2477, 0.2438, 0.509], ["O", "2a", 0.2474, 0, 0.7097], ["F", "2a", 0.243, 0, 0.2519], ["F", "2a", 0.7523, 0, 0.2709], ["F", "2a", 0.7524, 0, 0.7502], ["F", "4b", 0.0062, 0.2387, 0.2483], ["F", "4b", 0.4896, 0.2703, 0.7361]], "relaxed_in": "r²SCAN+U (U = 1 eV on V)", "starting_structure": "a calculated one from the Materials Project"}, "ground_state": {"method": "r²SCAN+U", "program": "our DFT code", "energy_above_hull_meV_per_atom": 60, "magnetic_order": "antiferromagnetic"}, "notes_on_the_results": {"notes": ["The remaining notes are on the crystal's structure and ground state.", "The crystal's relaxation began in space group P1 with 14 atoms in the primitive cell, and ended within 0.03 Å of the higher symmetry of space group Cm."]}, "run_times": {"this_property": ["Our DFT code, r²SCAN+U single point with Bader charges (28 atoms, 168 k-points, spin-polarised): 1.9 min on 16 vCPUs (Intel Xeon)."]}}